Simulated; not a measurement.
{"material": "amorphous Sb₂₃Ge₉In₅Se₆₃", "nominal_atomic_percent": {"Ge": 9.0, "In": 5.0, "Sb": 23.0, "Se": 63.0}, "how_its_cells_were_made": "A learned potential (a NEP) cooled 6 melts of about 100 atoms (starting temperature 1200 K) at 0.7 K/ps, under 0.3 GPa, and another, PET-MAD, annealed them. VASP, in r²SCAN+rVV10 without spin, then relaxed each glass's atoms and volume at 0 K. The melts were cooled under a load, which was chosen to bring six trial glasses near their measured densities. So fast a quench leaves more disorder than a real glass has, and the composition may really crystallise or unmix.", "cell": "Number 4 of 6. One cell's values scatter about the glass's.", "atoms_in_the_cell": {"Ge": 9, "In": 5, "Sb": 23, "Se": 63}, "structure": {"method": "A learned potential's quench, last relaxed in r²SCAN+rVV10 by our DFT code.", "cubic_cell_side_angstrom": 14.527, "positions_angstrom": {"Ge": [[8.48, 9.96, 3.23], [12.48, 3.4, 0.27], [1.19, 6.5, 5.45], [13.01, 2.49, 8.44], [5.8, 2.03, 0.16], [3.89, 4.18, 5.7], [5.66, 0.32, 11.52], [13.83, 11.26, 9.07], [8.5, 6.64, 10.56]], "In": [[13.91, 0.01, 10.96], [1.44, 8.7, 2.83], [3.81, 9.53, 14.35], [4.92, 4.29, 2.34], [3.04, 12.21, 4.13]], "Sb": [[6.06, 5.22, 13.18], [8.63, 4.39, 8.0], [4.84, 8.65, 8.04], [9.22, 13.2, 1.3], [0.47, 4.12, 11.76], [0.2, 1.0, 4.92], [10.69, 1.17, 13.05], [2.19, 7.55, 11.48], [3.09, 1.7, 9.6], [8.1, 12.93, 5.28], [7.44, 0.46, 8.44], [8.21, 6.55, 2.68], [13.49, 9.11, 6.57], [5.15, 12.13, 7.34], [4.54, 0.87, 4.85], [4.65, 10.83, 11.2], [11.95, 11.38, 13.64], [11.8, 6.63, 4.49], [11.41, 2.33, 4.58], [1.42, 13.32, 1.21], [0.06, 6.48, 0.23], [8.8, 9.27, 13.27], [11.57, 8.64, 10.48]], "Se": [[12.3, 14.51, 4.93], [6.89, 10.17, 8.02], [9.52, 11.87, 12.91], [3.92, 3.53, 0.01], [14.26, 0.67, 1.91], [7.28, 11.57, 2.0], [4.97, 10.86, 5.11], [3.99, 13.83, 10.15], [2.34, 5.26, 7.12], [13.58, 11.7, 6.74], [3.2, 7.05, 13.81], [2.91, 13.94, 6.27], [5.18, 2.63, 6.91], [1.44, 1.54, 11.68], [13.77, 4.49, 9.49], [0.22, 2.56, 0.56], [9.78, 10.98, 4.91], [11.38, 8.6, 13.22], [13.52, 6.26, 6.48], [6.71, 5.85, 9.28], [3.69, 14.02, 2.3], [11.35, 11.75, 1.68], [0.55, 12.02, 3.29], [6.02, 10.62, 13.43], [4.98, 8.25, 10.66], [12.77, 14.14, 13.31], [8.64, 2.42, 9.61], [2.89, 2.76, 4.03], [8.86, 9.06, 10.52], [0.04, 8.98, 9.05], [13.77, 3.33, 4.16], [9.76, 8.5, 1.8], [7.67, 13.83, 10.76], [5.48, 14.34, 13.86], [12.6, 8.99, 4.08], [10.35, 5.52, 9.62], [0.86, 12.66, 10.04], [5.14, 2.57, 10.98], [10.9, 9.06, 7.51], [7.52, 3.1, 13.47], [1.56, 8.87, 5.58], [3.74, 9.72, 2.35], [11.71, 11.25, 10.18], [5.06, 5.78, 4.46], [6.13, 6.5, 1.03], [8.57, 6.25, 12.88], [2.39, 10.67, 12.48], [0.38, 1.45, 7.54], [11.91, 3.38, 12.48], [12.18, 5.63, 1.01], [11.37, 3.46, 6.99], [7.0, 8.33, 4.11], [2.73, 5.01, 10.84], [1.37, 6.01, 3.19], [9.1, 0.03, 3.56], [10.8, 1.96, 1.08], [14.26, 8.93, 0.9], [6.51, 2.22, 2.41], [14.1, 6.9, 12.22], [11.85, 0.87, 9.72], [9.48, 13.87, 7.3], [3.2, 10.71, 8.38], [10.02, 7.24, 6.33]]}}, "density": {"method": "The volume that VASP's r²SCAN+rVV10 gave after the learned potential's quench.", "known_error": "It was about 4% under the measured density in 32 chalcogenide glasses and films.", "g_per_cm3": 4.88}, "thermal_conductivity": {"method": "Calculated by the harmonic theory of Allen and Feldman, in r²SCAN+rVV10 without spin, by our plane-wave PAW DFT code. That relaxed the cell's atoms again at its volume, to 0.003 eV/Å, and found its force constants by perturbation theory, at 300 eV and Γ. They were interpolated to 4×4×4 wavevectors. The long-ranged forces of the Born charges are left out in this cell, where the filled and empty levels at that k-point, which may be a defect's, lie within 0.5 eV, and the levels there are smeared by 0.05 eV. A mode's diffusivity sums its couplings to the others by the heat flux, and we gave that sum's delta function a Gaussian's standard deviation of 0.37 meV, which is four spacings of the lower half of the modes. The modes have Bose–Einstein statistics, and the structure is frozen at every temperature. Anharmonicity, the long free paths of sound waves, any electrons' heat and a film's interfaces are left out.", "known_error": "It usually reads low, and it failed its check on changes. For about 35 chalcogenide glasses and films at room temperature, it gave a median of about 0.75 of the measured value, and 0.6 to 1.15 for eight in ten. Most bulk selenides read about 0.7, as did Ge₂Sb₂Te₅, the best-measured film, while one laboratory's films and two Te-rich glasses mostly read high. It followed the changes among bulk Ge–Ga–Se glasses, but among like tellurides it did worse than assuming none. Other temperatures are unchecked, and many such glasses soften or crystallise below 600 K.", "at_300_k_w_per_m_k": 0.136, "along_x_y_and_z_at_300_k_w_per_m_k": [0.11, 0.141, 0.157], "by_temperature_w_per_m_k": {"100 K": 0.124, "150 K": 0.131, "200 K": 0.134, "250 K": 0.135, "300 K": 0.136, "400 K": 0.137, "500 K": 0.137, "600 K": 0.137}}, "run_times": ["r²SCAN+rVV10 relaxation, perturbation theory and Allen–Feldman sums in our DFT code (100 atoms): 925 s on 16 vCPUs (AMD EPYC)."]}